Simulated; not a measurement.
{"series": "Hyperfine couplings: pairs of H in oxygen vacancies in amorphous In–Zn oxide (In:Zn = 1:2)", "what_changes": "the site", "about": "These values are gathered from the members' own records, and the series may have further members that aren't given here. A pair of members is compared in the methods that have both. The methods disagree on it if two put it in opposite orders, each by more than any stated margin, and it's otherwise too close to tell if one is within that margin. Signs are counted likewise. A percentage is null where the mean size is within the margin. Agreement between methods doesn't show that they're right.", "quantities": [{"quantity": "the standard deviation of the whole ESR pattern at charge +1 (with a neutral H atom or a hole on O), in mT", "methods_and_checks": ["Plane-wave PAW DFT in VASP 6.6.1, with the potentials In_d, Ga_d_GW, Zn, O and H, at 450 eV, in a periodic amorphous cell of about 72 metal atoms, made self-consistent at the one k-point (¼, ¼, ¼). Each run begins with a rough one in PBEsol, which in a charged cell gives a BRMIX warning, as it starts from neutral atoms. Every run is a single point at a structure that r²SCAN relaxed in our DFT code, in a cell that a learned potential had quenched. A defect's structure is a minimum from a search about one site. It needn't be the lowest there, nor its charge the stable one. The cell has one defect for about 100 O, and a uniform background cancels any charge. Its O are matched to the perfect film's by the least movement, which also names any vacant site, and a distance from the defect is from the nearest of that site and its H. r²SCAN and LAK are meta-GGAs, and HSE06 is a screened hybrid. A hyperfine coupling, as ESR or ENDOR sees it, is between the cell's one unpaired electron and a nucleus, with the atoms at rest, scalar relativity and no spin–orbit coupling. It has an isotropic (Fermi contact) part and a dipolar one, and its principal values include both. The core's polarisation is included for O, and left out for the metals. The nuclear g-factors are 5.586 for ¹H, −0.758 for ¹⁷O, 1.231 for ¹¹⁵In, 1.344 for ⁶⁹Ga and 0.350 for ⁶⁷Zn, from PySCF's table. An atom's spin is that within its own sphere, so the atoms' spins add up to less than one, and H's small sphere holds only about 37% of a neutral H atom's. The spread is the share of the atoms over which the spin lies, by the participation ratio of their spins' sizes. The pattern's standard deviation is that in field of all the ESR lines together, resolved splittings included, from the couplings of all the cell's In, Ga and H, taken as those isotopes, over all directions, at a g of 2 and in a much greater field. It isn't one line's width, and where one nucleus gives most of it, ESR may see separate lines. In, Ga and Zn count as bonded to O within 2.65, 2.35 and 2.5 Å, and to H within 2.45, 2.2 and 2.25, and H to O within 1.3. Such a form is almost never the stable one, and many sites have none. Of about 2,100, 99% lay over the mean of the two neighbouring charges in HSE06, and a neutral H atom by 1.7 to 3.2 eV. In eight small radicals in r²SCAN, each element's largest principal values were on average within 3% of those of PySCF with all electrons. In another, whose spin lies in a p orbital of O, r²SCAN's isotropic part there was 50% too large, and HSE06's 4%. At a Zn with spin in its d shell, the core's term that is left out can exceed the isotropic coupling. In six defects' cells in r²SCAN, four k-points moved the largest isotropic coupling by at most 3%, though in three the gap closed, so a larger cell, which wasn't tried, might not hold the electron so. LAK's and HSE06's values are at r²SCAN's structure, and would differ at their own. No second code has repeated a film. Against the largest principal values at ten nuclei, of interstitial Zn in ZnSe, H in CaF₂, muonium in MgO and the radicals ZnH, GaO and InO, HSE06's median miss was 5%, with eight within 30%, which passes our bars of 15% and three quarters. r²SCAN's was 5%, and LAK's 6%. But the only Ga and In among them, in GaO and InO, were 46 and 68% too small in HSE06, 30 and 44% in r²SCAN, and 10 and 12% in LAK. We found no measured coupling of a vacancy, or in a film."], "members": [{"member": "cell 1, site 154", "r²SCAN": 15.4, "LAK": 15.5, "HSE06": 17.3}, {"member": "cell 5, site 74", "r²SCAN": 24.5, "LAK": 21.7, "HSE06": 32.0}], "agreement": {"margin": 1.0, "all methods": {"on_each_member's_sign": {"agree": 2, "disagree": 0}, "on_each_pair's_order": {"agree": 1, "disagree": 0}}, "LAK against r²SCAN": {"on_each_member's_sign": {"agree": 2, "disagree": 0}, "on_each_pair's_order": {"agree": 1, "disagree": 0}, "mean_difference": -1.35, "mean_absolute_difference_as_percent_of_the_mean_size": 7.3, "mean_absolute_difference_in_changes_between_members_as_percent_of_their_mean_size": 31.9}, "HSE06 against r²SCAN": {"on_each_member's_sign": {"agree": 2, "disagree": 0}, "on_each_pair's_order": {"agree": 1, "disagree": 0}, "mean_difference": 4.7, "mean_absolute_difference_as_percent_of_the_mean_size": 23.6, "mean_absolute_difference_in_changes_between_members_as_percent_of_their_mean_size": 61.5}}}, {"quantity": "¹H's isotropic coupling at an H that isn't a hydroxyl's at charge +1 (with a neutral H atom or a hole on O), in MHz", "methods_and_checks": ["Plane-wave PAW DFT in VASP 6.6.1, with the potentials In_d, Ga_d_GW, Zn, O and H, at 450 eV, in a periodic amorphous cell of about 72 metal atoms, made self-consistent at the one k-point (¼, ¼, ¼). Each run begins with a rough one in PBEsol, which in a charged cell gives a BRMIX warning, as it starts from neutral atoms. Every run is a single point at a structure that r²SCAN relaxed in our DFT code, in a cell that a learned potential had quenched. A defect's structure is a minimum from a search about one site. It needn't be the lowest there, nor its charge the stable one. The cell has one defect for about 100 O, and a uniform background cancels any charge. Its O are matched to the perfect film's by the least movement, which also names any vacant site, and a distance from the defect is from the nearest of that site and its H. r²SCAN and LAK are meta-GGAs, and HSE06 is a screened hybrid. A hyperfine coupling, as ESR or ENDOR sees it, is between the cell's one unpaired electron and a nucleus, with the atoms at rest, scalar relativity and no spin–orbit coupling. It has an isotropic (Fermi contact) part and a dipolar one, and its principal values include both. The core's polarisation is included for O, and left out for the metals. The nuclear g-factors are 5.586 for ¹H, −0.758 for ¹⁷O, 1.231 for ¹¹⁵In, 1.344 for ⁶⁹Ga and 0.350 for ⁶⁷Zn, from PySCF's table. An atom's spin is that within its own sphere, so the atoms' spins add up to less than one, and H's small sphere holds only about 37% of a neutral H atom's. The spread is the share of the atoms over which the spin lies, by the participation ratio of their spins' sizes. The pattern's standard deviation is that in field of all the ESR lines together, resolved splittings included, from the couplings of all the cell's In, Ga and H, taken as those isotopes, over all directions, at a g of 2 and in a much greater field. It isn't one line's width, and where one nucleus gives most of it, ESR may see separate lines. In, Ga and Zn count as bonded to O within 2.65, 2.35 and 2.5 Å, and to H within 2.45, 2.2 and 2.25, and H to O within 1.3. Such a form is almost never the stable one, and many sites have none. Of about 2,100, 99% lay over the mean of the two neighbouring charges in HSE06, and a neutral H atom by 1.7 to 3.2 eV. In eight small radicals in r²SCAN, each element's largest principal values were on average within 3% of those of PySCF with all electrons. In another, whose spin lies in a p orbital of O, r²SCAN's isotropic part there was 50% too large, and HSE06's 4%. At a Zn with spin in its d shell, the core's term that is left out can exceed the isotropic coupling. In six defects' cells in r²SCAN, four k-points moved the largest isotropic coupling by at most 3%, though in three the gap closed, so a larger cell, which wasn't tried, might not hold the electron so. LAK's and HSE06's values are at r²SCAN's structure, and would differ at their own. No second code has repeated a film. Against the largest principal values at ten nuclei, of interstitial Zn in ZnSe, H in CaF₂, muonium in MgO and the radicals ZnH, GaO and InO, HSE06's median miss was 5%, with eight within 30%, which passes our bars of 15% and three quarters. r²SCAN's was 5%, and LAK's 6%. But the only Ga and In among them, in GaO and InO, were 46 and 68% too small in HSE06, 30 and 44% in r²SCAN, and 10 and 12% in LAK. We found no measured coupling of a vacancy, or in a film."], "members": [{"member": "cell 1, site 154, H 155 (Zn2)", "r²SCAN": 767.0, "LAK": 756.0, "HSE06": 881.0}, {"member": "cell 1, site 154, H 156 (In2Zn)", "r²SCAN": 23.0, "LAK": 21.0, "HSE06": 20.0}, {"member": "cell 5, site 74, H 155 (InZn)", "r²SCAN": 514.0, "LAK": 497.0, "HSE06": 618.0}, {"member": "cell 5, site 74, H 156 (InZn2)", "r²SCAN": 380.0, "LAK": 370.0, "HSE06": 437.0}], "agreement": {"margin": 10.0, "all methods": {"on_each_member's_sign": {"agree": 4, "disagree": 0}, "on_each_pair's_order": {"agree": 6, "disagree": 0}}, "LAK against r²SCAN": {"on_each_member's_sign": {"agree": 4, "disagree": 0}, "on_each_pair's_order": {"agree": 6, "disagree": 0}, "mean_difference": -10.0, "mean_absolute_difference_as_percent_of_the_mean_size": 2.4, "mean_absolute_difference_in_changes_between_members_as_percent_of_their_mean_size": 1.9}, "HSE06 against r²SCAN": {"on_each_member's_sign": {"agree": 4, "disagree": 0}, "on_each_pair's_order": {"agree": 6, "disagree": 0}, "mean_difference": 68.0, "mean_absolute_difference_as_percent_of_the_mean_size": 16.5, "mean_absolute_difference_in_changes_between_members_as_percent_of_their_mean_size": 16.8}}}, {"quantity": "⁶⁷Zn's isotropic coupling at the metal with the most spin at charge +1 (with a neutral H atom or a hole on O), in MHz", "methods_and_checks": ["Plane-wave PAW DFT in VASP 6.6.1, with the potentials In_d, Ga_d_GW, Zn, O and H, at 450 eV, in a periodic amorphous cell of about 72 metal atoms, made self-consistent at the one k-point (¼, ¼, ¼). Each run begins with a rough one in PBEsol, which in a charged cell gives a BRMIX warning, as it starts from neutral atoms. Every run is a single point at a structure that r²SCAN relaxed in our DFT code, in a cell that a learned potential had quenched. A defect's structure is a minimum from a search about one site. It needn't be the lowest there, nor its charge the stable one. The cell has one defect for about 100 O, and a uniform background cancels any charge. Its O are matched to the perfect film's by the least movement, which also names any vacant site, and a distance from the defect is from the nearest of that site and its H. r²SCAN and LAK are meta-GGAs, and HSE06 is a screened hybrid. A hyperfine coupling, as ESR or ENDOR sees it, is between the cell's one unpaired electron and a nucleus, with the atoms at rest, scalar relativity and no spin–orbit coupling. It has an isotropic (Fermi contact) part and a dipolar one, and its principal values include both. The core's polarisation is included for O, and left out for the metals. The nuclear g-factors are 5.586 for ¹H, −0.758 for ¹⁷O, 1.231 for ¹¹⁵In, 1.344 for ⁶⁹Ga and 0.350 for ⁶⁷Zn, from PySCF's table. An atom's spin is that within its own sphere, so the atoms' spins add up to less than one, and H's small sphere holds only about 37% of a neutral H atom's. The spread is the share of the atoms over which the spin lies, by the participation ratio of their spins' sizes. The pattern's standard deviation is that in field of all the ESR lines together, resolved splittings included, from the couplings of all the cell's In, Ga and H, taken as those isotopes, over all directions, at a g of 2 and in a much greater field. It isn't one line's width, and where one nucleus gives most of it, ESR may see separate lines. In, Ga and Zn count as bonded to O within 2.65, 2.35 and 2.5 Å, and to H within 2.45, 2.2 and 2.25, and H to O within 1.3. Such a form is almost never the stable one, and many sites have none. Of about 2,100, 99% lay over the mean of the two neighbouring charges in HSE06, and a neutral H atom by 1.7 to 3.2 eV. In eight small radicals in r²SCAN, each element's largest principal values were on average within 3% of those of PySCF with all electrons. In another, whose spin lies in a p orbital of O, r²SCAN's isotropic part there was 50% too large, and HSE06's 4%. At a Zn with spin in its d shell, the core's term that is left out can exceed the isotropic coupling. In six defects' cells in r²SCAN, four k-points moved the largest isotropic coupling by at most 3%, though in three the gap closed, so a larger cell, which wasn't tried, might not hold the electron so. LAK's and HSE06's values are at r²SCAN's structure, and would differ at their own. No second code has repeated a film. Against the largest principal values at ten nuclei, of interstitial Zn in ZnSe, H in CaF₂, muonium in MgO and the radicals ZnH, GaO and InO, HSE06's median miss was 5%, with eight within 30%, which passes our bars of 15% and three quarters. r²SCAN's was 5%, and LAK's 6%. But the only Ga and In among them, in GaO and InO, were 46 and 68% too small in HSE06, 30 and 44% in r²SCAN, and 10 and 12% in LAK. We found no measured coupling of a vacancy, or in a film."], "members": [{"member": "cell 1, site 154, Zn 45 (4 O and 1 H)", "r²SCAN": -36.0, "LAK": -36.0, "HSE06": -37.0}, {"member": "cell 5, site 74, Zn 45 (3 O and 2 H)", "r²SCAN": -51.0, "LAK": -51.0, "HSE06": -56.0}], "agreement": {"margin": 10.0, "all methods": {"on_each_member's_sign": {"agree": 2, "disagree": 0}, "on_each_pair's_order": {"agree": 1, "disagree": 0}}, "LAK against r²SCAN": {"on_each_member's_sign": {"agree": 2, "disagree": 0}, "on_each_pair's_order": {"agree": 1, "disagree": 0}, "mean_difference": 0.0, "mean_absolute_difference_as_percent_of_the_mean_size": 0.0, "mean_absolute_difference_in_changes_between_members_as_percent_of_their_mean_size": 0.0}, "HSE06 against r²SCAN": {"on_each_member's_sign": {"agree": 2, "disagree": 0}, "on_each_pair's_order": {"agree": 1, "disagree": 0}, "mean_difference": -3.0, "mean_absolute_difference_as_percent_of_the_mean_size": 6.9, "mean_absolute_difference_in_changes_between_members_as_percent_of_their_mean_size": 26.7}}}]}